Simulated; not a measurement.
{"formula": "NbAu2", "space_group": "P6/mmm", "property": "electric field gradients and quadrupole couplings", "method": {"name": "r²SCAN", "program": "dft", "known_error": "These runs use's own PAW data, which differ from the ground state's."}, "notes": ["The gradients are for atoms at rest. Vzz is the tensor's principal value of largest size. A coupling is the size of eQVzz/h, for the isotope's tabulated quadrupole moment Q (Stone, IAEA, INDC(NDS)-0833, 2021).", "Spin–orbit coupling is left out, which can move the gradients at and beside Au. In our tests it moved some heavy elements' by next to nothing, and Bi's in Bi₂Se₃ by over half."], "caution": "Some of these results are doubtful; see the notes after them.", "structure": {"cell": {"a": 4.662, "c": 2.743}, "sites": [["Nb", "1a", 0, 0, 0], ["Au", "2d", "1/3", "2/3", 0.5]], "relaxed_in": "r²SCAN", "starting_structure": "a measured one from the Crystallography Open Database"}, "values": {"sites": {"Nb": {"Vzz_1e21_V_per_m2": -4.1, "asymmetry": 0.0, "isotope": "93Nb", "quadrupole_coupling_size_MHz": 31.7, "highest_NQR_line_MHz": 5.29}, "Au": {"Vzz_1e21_V_per_m2": 11.6, "asymmetry": 0.0, "Vzz_axis": "along c (towards a neighbouring Au)", "isotope": "197Au", "quadrupole_coupling_size_MHz": 154, "highest_NQR_line_MHz": 76.9}}}, "ground_state": {"method": "r²SCAN", "program": "dft", "energy_above_hull_meV_per_atom": 0, "magnetic_order": "none"}, "notes_on_the_results": {"notes": ["By Löwdin's projections in the DFT code, Au's d orbitals hold 9.59 electrons, and dxy + dx²−y² − (dxz + dyz)/2 − dz² is −0.04, with z along the axis of Vzz. These counts move charge from anions to cations, so they compare only between sites with like neighbours, and to about 0.03 electron. A positive imbalance makes Vzz more positive, but uneven p orbitals, which aren't counted, often outweigh it.", "The gradient at Au is less sure than the known error says. Those of linear gold(I) were 11 to 38% too small, and those of square-planar gold(III) up to 1.9 mm/s off, most of all where the measured one is near zero.", "At Nb, a coarser mesh of k-points may change the gradient by up to a quarter, or by 0.04 × 10²¹ V/m² where it is small.", "The remaining notes are on the crystal's structure and ground state.", "Learned potentials relaxed some other structures of this formula and put them higher, and DFT didn't calculate them, so one may still be lower."]}, "run_times": {"this_property": ["r²SCAN single point with electric field gradients (3 atoms, 23,616 k-points): 2.3 min on 4 vCPUs (Intel Xeon).", "r²SCAN single point with electric field gradients on a coarser k-mesh as a check (3 atoms, 9,000 k-points): 37 s on 4 vCPUs (Intel Xeon).", "r²SCAN single point (3 atoms, 4,704 k-points): 11 s on 4 vCPUs (AMD EPYC).", "Together these used 13 vCPU-minutes."]}}